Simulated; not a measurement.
{"formula": "ZrRhPdZn", "space_group": "I-4m2", "property": "electric field gradients and quadrupole couplings", "method": {"name": "r²SCAN", "program": "our DFT code", "known_error": "In our tests on 74 crystals, 83 quadrupole couplings of various elements lay typically 10% from the measured ones, and within 25% four times in five, though small ones can be far off."}, "notes": ["The gradients are for atoms at rest. Vzz is the tensor's principal value of largest size. A coupling is the size of eQVzz/h, for the isotope's tabulated quadrupole moment Q (Stone, IAEA, INDC(NDS)-0833, 2021).", "The gradient at Pd is what is left of large parts that cancel. In our repeats of gradients over 0.3 × 10²¹ V/m² that passed our other checks, our DFT code's and VASP's sizes differed by over a quarter at 3 of 36 sites of Pd and 12 of 55 of Pt."], "caution": "Some of these results are doubtful; see the notes after them.", "structure": {"cell": {"a": 4.162, "c": 7.249}, "sites": [["Zr", "2a", 0, 0, 0], ["Rh", "2c", 0, 0.5, 0.25], ["Pd", "2d", 0, 0.5, 0.75], ["Zn", "2b", 0, 0, 0.5]], "relaxed_in": "r²SCAN", "starting_structure": "a calculated one from the Alexandria database"}, "values": {"sites": {"Zr": {"Vzz_1e21_V_per_m2": -1.37, "asymmetry": 0.0, "isotope": "91Zr", "quadrupole_coupling_size_MHz": 5.81, "highest_NQR_line_MHz": 1.74}, "Rh": {"Vzz_1e21_V_per_m2": 1.98, "asymmetry": 0.0}, "Pd": {"Vzz_1e21_V_per_m2": 3.54, "asymmetry": 0.0, "isotope": "105Pd", "quadrupole_coupling_size_MHz": 56.5, "highest_NQR_line_MHz": 17.0}, "Zn": {"Vzz_1e21_V_per_m2": -1.77, "asymmetry": 0.0, "Vzz_axis": "along c", "isotope": "67Zn", "quadrupole_coupling_size_MHz": 5.21, "highest_NQR_line_MHz": 1.56}}}, "ground_state": {"method": "r²SCAN", "program": "our DFT code", "energy_above_hull_meV_per_atom": 15, "magnetic_order": "none"}, "notes_on_the_results": {"notes": ["At Zr, Rh and Pd, a coarser mesh of k-points may change the gradient by up to a quarter, or by 0.04 × 10²¹ V/m² where it is small."]}, "run_times": {"this_property": ["Our DFT code, r²SCAN single point with electric field gradients (4 atoms, 16,000 k-points): 27 s on 16 vCPUs (AMD EPYC).", "Our DFT code, r²SCAN single point with electric field gradients (4 atoms, 6,400 k-points): 42 s on 4 vCPUs (AMD EPYC).", "Together these used 10 vCPU-minutes."]}}